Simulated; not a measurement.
{"film": "amorphous In–Zn oxide (In:Zn = 2:1)", "defect": "two H in an oxygen vacancy", "method": "Plane-wave PAW DFT in VASP 6.6.1, with the potentials In_d, Ga_d_GW, Zn, O and H, at 450 eV, in a periodic amorphous cell of about 72 metal atoms, made self-consistent at the one k-point (¼, ¼, ¼). Each run begins with a rough one in PBEsol, which in a charged cell gives a BRMIX warning, as it starts from neutral atoms. Every run is a single point at a structure that r²SCAN relaxed in our DFT code, in a cell that a learned potential had quenched. A defect's structure is a minimum from a search about one site. It needn't be the lowest there, nor its charge the stable one. The cell has one defect for about 100 O, and a uniform background cancels any charge. Its O are matched to the perfect film's by the least movement, which also names any vacant site, and a distance from the defect is from the nearest of that site and its H. r²SCAN and LAK are meta-GGAs, and HSE06 is a screened hybrid. A quadrupole coupling, as NMR sees it, is C_Q = eQV_zz/h, where V_zz is the largest principal value in size of the electric field gradient at the nucleus, with the atoms at rest and no spin. η is that tensor's asymmetry, from 0 to 1, and near 1 the sign of C_Q means little. Q is 2.85783 for ²H, −25.58 for ¹⁷O, 772 for ¹¹⁵In, 107 for ⁷¹Ga and 122 for ⁶⁷Zn, in mb (Pyykkö, Mol. Phys. 116, 1328, 2018), the last good to 8%. The cores are frozen, so their polarisation is left out. The atoms described are any H, any hydroxyl's O, the nearest metal to any H on metal and, where electrons are trapped, the nearby metal or pair of metals whose spheres gain most s electrons in r²SCAN. Beside an H, those must also match the metals that hold the electrons in our DFT code. If that leaves no O or no metal, the most changed one is added, which is that within 4 Å whose 1s level the defect moves most, up or down. In, Ga and Zn count as bonded to O within 2.65, 2.35 and 2.5 Å, and to H within 2.45, 2.2 and 2.25, and H to O within 1.3.", "film's_making": "The film is modelled by 8 cubic, periodic and stoichiometric cells of 168 atoms, with no surface and no hydrogen of their own. A learned potential cooled each from a melt, at 30 K/ps from 1,900 to 700 K, at no pressure. Most compositions were cooled more slowly, but those like this one then tend to crystallise. r²SCAN relaxed the cells to zero pressure, though a cube keeps a shear stress of about 1 GPa, and aged them: it put a vacancy (neutral, and +2) or a proton at each O, or a hydride beside each metal atom, relaxed, undid that and relaxed again, and kept any form that was over 0.04 eV lower with no O–O or metal–metal bond. A wider search can still find lower ones. A sputtered or ALD film isn't made so, and its structure may differ.", "known_errors": "Against PySCF's r²SCAN with all electrons in 11 small molecules, the gradients at In, Ga and Zn were on average 10 to 12% too small with the usual potentials, and 2 to 4% with semicore ones, which free the next s and p shells. With either they were about 4% too small at O, and 3% too large at H. In four cells of amorphous InGaZnO₄, semicore potentials raised In's by 10%, Ga's by 9% and Zn's by 4%. No value here is corrected for that. In five defects' cells with the usual potentials, a cutoff of 600 eV or four k-points moved an element's in r²SCAN by under 1% on average. No larger cell was tried, and no second code has repeated a film.", "lab_check": "Against seven measured couplings of Zn, Ga and O in crystalline oxides and hydroxides, r²SCAN's median miss was 20%, which misses our bar of 15%, LAK's 20% and HSE06's 18%. r²SCAN's were 20 to 26% too small at three Ga, 43% at the one Zn, and up to 17% too large at three O. With semicore potentials, which we tried afterwards, its median miss was 18%. We found none at In or H, or in a film.", "series": "Quadrupole couplings: pairs of H in oxygen vacancies in amorphous In–Zn oxide (In:Zn = 2:1)", "cell": {"name": "cell 6, site 77", "atoms_with_no_defect": "In48 Zn24 O96", "side_Å": 13.01, "film's_density_g/cm³": 6.48}, "charge": "+2", "hydrogen_is": "one H on metal and a hydroxyl", "metals_about_the_vacant_site_in_the_perfect_film": "InZn2", "atoms_within_4_Å_of_the_defect_or_described_below,_by_their_numbers_in_this_cell,_xyz_in_Å": "the vacant site: -0.01 -0.07 -0.46; H 167: 0.00 0.00 0.00; H 168: -0.25 0.14 2.16; O 84: -0.26 0.40 3.09; Zn 71: 0.75 -1.57 -0.03; In 41: -1.12 1.69 -0.22; Zn 52: -0.91 -1.35 3.80; O 101: -1.29 -2.01 2.00; Zn 49: 1.96 0.56 -1.82; O 125: 1.95 -1.48 -1.71; O 140: 0.54 0.52 -3.16; In 40: 1.84 1.12 3.77; O 147: -2.84 0.42 0.00; In 45: -0.76 2.81 3.25; Zn 67: 1.77 -1.95 2.70; O 112: 2.52 1.68 -0.42; O 118: -1.94 1.63 -2.16; O 95: 2.84 -0.13 2.39; O 76: -1.97 2.69 1.47; O 142: 1.35 2.86 2.47; In 19: -3.01 -1.34 1.12; O 77: -0.15 -3.43 -0.24; In 36: -2.97 -0.38 -2.07; O 99: 2.12 -2.48 0.91; O 150: 0.87 -2.21 4.38; O 130: -0.01 3.48 -0.38; O 116: 0.29 2.16 4.97; In 28: 0.70 -1.63 -3.52; Zn 51: 1.65 3.06 0.60; O 113: -1.55 -1.64 -3.34; O 152: -2.95 -2.18 -0.91; O 79: -3.88 0.20 2.64; Zn 64: -0.50 2.14 -3.34; In 27: -1.48 -3.32 -1.91; Zn 69: 3.75 0.80 0.86", "nuclei": [{"nucleus": "²H of atom 167", "is": "an H on metal", "neighbours_(and_how_many_O_each_metal_has)": "Zn at 1.74 Å (3 O), In at 2.04 Å (4 O); nearest O at 2.87 and 2.98 Å; H at 2.18 Å", "C_Q_MHz": {"r²SCAN": 0.056, "LAK": 0.058, "HSE06": 0.059}, "η": {"r²SCAN": 0.06, "LAK": 0.06, "HSE06": 0.06}}, {"nucleus": "²H of atom 168", "is": "a hydroxyl's H", "neighbours_(and_how_many_O_each_metal_has)": "nearest O at 0.969 and 2.39 Å; its O has Zn at 2.00 Å (4 O), In at 2.32 Å (6 O), In at 2.46 Å (6 O); H at 2.18 Å", "C_Q_MHz": {"r²SCAN": 0.293, "LAK": 0.294, "HSE06": 0.295}, "η": {"r²SCAN": 0.03, "LAK": 0.03, "HSE06": 0.03}}, {"nucleus": "¹⁷O of atom 84", "is": "a hydroxyl's O", "neighbours_(and_how_many_O_each_metal_has)": "Zn at 2.00 Å (4 O), In at 2.32 Å (6 O), In at 2.46 Å (6 O); H at 0.969 Å", "from_the_defect_Å": 0.97, "in_the_perfect_film": "Zn at 1.89 Å (4 O), In at 2.16 Å (6 O), In at 2.21 Å (6 O)", "moved_from_there_Å": 0.09, "in_the_perfect_film_in_r²SCAN": {"C_Q_MHz": 4.5, "η": 0.45}, "C_Q_MHz": {"r²SCAN": -6.13, "LAK": -6.45, "HSE06": -6.16}, "η": {"r²SCAN": 0.44, "LAK": 0.37, "HSE06": 0.44}}, {"nucleus": "⁶⁷Zn of atom 71", "is": "the nearest metal to an H on metal", "neighbours": "O at 1.89, 2.06 and 2.08 Å; H at 1.74 Å; nearest metal Zn at 2.94 Å", "from_the_defect_Å": 1.74, "in_the_perfect_film": "O at 1.87, 1.98, 2.08 and 2.11 Å; nearest metal Zn at 2.71 Å", "moved_from_there_Å": 0.69, "in_the_perfect_film_in_r²SCAN": {"C_Q_MHz": -25.7, "η": 0.91}, "C_Q_MHz": {"r²SCAN": -16.4, "LAK": -16.7, "HSE06": -17.2}, "η": {"r²SCAN": 0.56, "LAK": 0.54, "HSE06": 0.51}}], "other_atoms_within_4_Å": {"columns": "the atom (and its neighbours), its distance from the defect in Å, C_Q in MHz in the perfect film in r²SCAN, the same here in r²SCAN, LAK and HSE06, and η here in r²SCAN", "rows": ["In 41 (4 O and 1 H, was 5 O) 2.04 -193 239 236 254 0.59", "Zn 52 (4 O) 2.31 -29.7 24.5 24.8 24.9 0.92", "O 101 (InZn2, was InZn3) 2.39 -3.06 3.71 3.39 3.94 0.89", "Zn 49 (4 O, was 5 O) 2.47 -19.9 -26.1 26.5 -27.2 1.00", "O 125 (InZn3, was In2Zn2) 2.72 4.07 -2.03 -2.00 -2.03 0.56", "O 140 (InZn3) 2.81 4.08 3.59 3.43 3.69 0.59", "In 40 (6 O) 2.81 187 169 166 178 0.75", "O 147 (In4) 2.87 2.10 1.63 1.45 1.81 0.14", "In 45 (6 O) 2.93 -174 -213 -212 -225 0.19", "Zn 67 (4 O) 2.96 -22.0 -26.5 -26.9 -28.3 0.23", "O 112 (InZn3) 3.06 1.22 -1.53 -1.43 -1.53 0.75", "O 118 (In3Zn) 3.08 2.25 2.74 2.55 2.92 0.90", "O 95 (In2Zn2) 3.11 -2.16 -1.99 -1.93 2.01 0.90", "O 76 (In4) 3.15 -2.08 -2.54 -2.38 -2.70 0.68", "O 142 (In3Zn) 3.17 2.90 2.79 2.59 2.96 0.68", "In 19 (5 O) 3.30 165 181 180 191 0.77", "O 77 (In2Zn2) 3.37 1.88 1.79 1.79 1.81 0.52", "In 36 (6 O, was 5 O) 3.38 221 -286 -284 -303 0.53", "O 99 (InZn2, was In2Zn2) 3.39 5.73 4.70 4.35 4.97 0.80", "O 150 (In2Zn2) 3.42 3.80 3.28 3.16 3.40 0.95", "O 130 (In2Zn2) 3.50 -2.40 -3.13 -2.97 -3.29 0.56", "O 116 (In3Zn) 3.50 1.68 1.27 1.06 1.43 0.53", "In 28 (6 O) 3.50 -130 -136 -135 -144 0.44", "Zn 51 (4 O) 3.52 -17.1 -16.7 17.1 -17.5 1.00", "O 113 (In4) 3.62 2.34 2.33 2.12 2.56 0.41", "O 152 (In3Zn) 3.65 1.23 1.04 0.96 1.17 0.72", "O 79 (In4) 3.66 2.86 2.91 2.66 3.13 0.55", "Zn 64 (4 O) 3.66 -12.8 -13.5 -13.8 -14.1 0.55", "In 27 (5 O) 3.85 -206 -194 -192 -204 0.50", "Zn 69 (4 O) 3.93 -12.7 -12.3 -12.6 -12.7 0.95"]}, "run_times": ["r²SCAN ground state, with core levels and field gradients, in VASP, 2 runs (168 to 169 atoms): 589 to 669 s each on 16 vCPUs (Intel Xeon).", "LAK ground state, with core levels and field gradients, in VASP (169 atoms): 695 s on 16 vCPUs (Intel Xeon).", "HSE06 ground state, with core levels and field gradients, in VASP (169 atoms): 2,522 s on 16 vCPUs (Intel Xeon)."]}